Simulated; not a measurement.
{"formula": "C16H10CoN12", "space_group": "C2/m", "property": "orbital make-up of the electronic states", "method": {"name": "r²SCAN+rVV10, with Löwdin's projections of the states", "program": "our DFT code", "known_error": "In our tests on 61 crystals, our DFT code and VASP agreed within 0.05 eV on a centre and 1 point on a share nine times in ten, but another choice of orbitals often changes a share by 10 to 60% of itself, and typically moves a centre by 0.1 eV, or by 0.3 for an early metal's d and 0.7 for a metal's p."}, "notes": ["Our DFT code projects the states on free atoms' orbitals, made orthogonal by Löwdin's method, and our own script averages over energy, so counts and shares are approximate.", "A shell's centre is the mean energy of the middle 80% of its filled states, over all its element's atoms, and its marks are the means around their 10% and 90% points. Its count includes its share of the bonds, so a formally empty shell has one too.", "Energies are from the valence-band top, and states are counted down to −12 eV. A shell may have gaps between its marks, so its centre is a mean and needn't be a level. Weight in a distant band can pull a mark far out, and the centre too.", "The shares of the highest filled and the lowest empty state are means over any states that are degenerate with them. Those within 0.3 eV can differ, since a flatter band nearby can outweigh that state.", "The rest of the states lies in shells that aren't named, such as most elements' outer s, or in no orbital, as between the atoms. Most metals' empty p shells aren't projected on, so their neighbours' counts and shares take in part of that weight.", "The remaining notes are on the crystal's structure and ground state.", "Without a U, the gap in r²SCAN+rVV10 of a compound with moments on an open d shell can be several times too narrow.", "r²SCAN+rVV10 can choose the wrong magnetic order, or give one to a crystal that really has none."], "caution": "Some of these results are doubtful; see the notes after them.", "structure": {"cell": {"a": 16.987, "b": 7.157, "c": 7.893, "beta": 114.91}, "sites": [["Co", "2a", 0, 0, 0], ["C", "4i", 0.1243, 0, 0.5132], ["C", "4i", 0.1651, 0, 0.3919], ["C", "4i", 0.1774, 0, 0.7021], ["C", "4i", 0.256, 0, 0.4617], ["C", "4i", 0.2687, 0, 0.7702], ["C", "4i", 0.3102, 0, 0.6527], ["C", "8j", 0.0458, 0.345, 0.8012], ["N", "4i", 0.1326, 0, 0.2006], ["N", "4i", 0.1968, 0, 0.1513], ["N", "4i", 0.2708, 0, 0.3054], ["N", "4i", 0.4315, 0, 0.2531], ["N", "8j", 0.0274, 0.2027, 0.8461], ["H", "4i", 0.0543, 0, 0.4592], ["H", "4i", 0.1494, 0, 0.8025], ["H", "4i", 0.3068, 0, 0.92], ["H", "4i", 0.3285, 0, 0.2929], ["H", "4i", 0.3802, 0, 0.7055]], "relaxed_in": "r²SCAN+rVV10", "starting_structure": "a measured one from the Crystallography Open Database"}, "values": {"filled_shells": {"Co 3d": {"electrons_per_atom": 7.2, "centre_eV": -1.88, "lower_mark_eV": -5.5, "upper_mark_eV": -0.1}, "C 2p": {"electrons_per_atom": 2.6, "centre_eV": -5.33, "lower_mark_eV": -10.0, "upper_mark_eV": -1.6}, "N 2p": {"electrons_per_atom": 3.5, "centre_eV": -5.11, "lower_mark_eV": -10.3, "upper_mark_eV": -1.7}, "H 1s": {"electrons_per_atom": 0.6, "centre_eV": -6.66, "lower_mark_eV": -10.7, "upper_mark_eV": -3.9}}, "shares_within_0.3_eV_of_the_valence_band_top_percent": {"Co 3d": 84, "N 2p": 8, "C 2p": 6, "the rest": 1}, "shares_within_0.3_eV_of_the_conduction_band_bottom_percent": {"Co 3d": 80, "N 2p": 12, "C 2p": 7, "the rest": 1}, "shares_of_the_highest_filled_state_percent": {"Co 3d": 81, "N 2p": 12, "C 2p": 5, "the rest": 1}, "shares_of_the_lowest_empty_state_percent": {"Co 3d": 81, "N 2p": 11, "C 2p": 7, "the rest": 1}}, "ground_state": {"method": "r²SCAN+rVV10", "program": "our DFT code", "energy_above_hull_meV_per_atom": 283, "magnetic_order": "antiferromagnetic"}, "notes_on_the_results": {"notes": ["What a shell has below the lowest energy that is counted, as in the 2s bands of N, O and F, is left out, so its count can be short. That limit may run through a band here, so the marks and centres of N 2p and H 1s may depend on it.", "The remaining notes are on the crystal's structure and ground state.", "Its volume ends 5% smaller than in the measured structure from which it began. The calculation leaves out thermal and zero-point expansion.", "The spins lie 7.2 Å or more apart and hardly couple, so they would be paramagnetic at all but the lowest temperatures."]}, "run_times": {"this_property": ["Our DFT code, r²SCAN+rVV10 single point with density of states (78 atoms, 3×3×3 k-mesh, 294-point k-mesh for the density of states, spin-polarised): 7.1 min on 16 vCPUs (AMD EPYC)."]}}